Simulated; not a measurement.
{"series": "Hf0.5Zr0.5O2 with n Si on cation sites and 2 uncompensated anion vacancies, in a cell of 32 formula units, stress-free", "what_changes": "the number n", "about": "These values are gathered from the members' own records, and the series may have further members that aren't given here. A pair of members is compared in the methods that have both. The methods disagree on it if two put it in opposite orders, each by more than any stated margin, and it's otherwise too close to tell if one is within that margin. Signs are counted likewise. A percentage is null where the mean size is within the margin. Agreement between methods doesn't show that they're right.", "quantities": [{"quantity": "the monoclinic (P2₁/c) phase's energy over the polar phase's, in meV per formula unit", "methods_and_checks": ["DFT, from structures that the learned potential PET-MAD proposed. Each semilocal functional has its own relaxations, and any other method is a single point on those of r²SCAN+rVV10. The nearest checks against measurements follow, for r²SCAN+rVV10. The tetragonal phase's energy over the monoclinic's at 0 K, against the heats of that change in hot HfO2 and ZrO2: 28% too high on 2 values (mark 30%); the change is 98% off. This missed our marks. Whether the dopants with which one lab found a high remanent polarisation (Y, La, Sr, Ba, Nd, Sm and Er) favour polar over monoclinic HfO2, at 6.25%, more than those with a low one (Al, Ga, In, Mg, Co and Ni): 42 of 42 pairs go the right way. This met our marks. The order within either group wasn't tested. Which way HfO2's phases move with more Y, Sr, Ba, Mg or Ce, against experiment: 5 of 6 go the right way. This met our marks. The wrong one is Mg's."], "members": [{"member": "n = 0 (Hf16Zr16O62)", "r²SCAN+rVV10": -28.8, "r²SCAN": -44.8, "PBEsol": -42.8, "LDA": -31.5, "HSE06": -53.4}, {"member": "n = 1 (Zr16Hf15SiO62)", "r²SCAN+rVV10": -19.6, "r²SCAN": -36.2, "PBEsol": -34.9, "LDA": -23.3, "HSE06": -46.2}, {"member": "n = 2 (Hf15Zr15Si2O62)", "note": "Its own record lists a doubt. The cell that is listed as the polar phase is strongly distorted, and lies 25% of the way to the tetragonal phase.", "r²SCAN": -39.4, "PBEsol": -39.6, "LDA": -29.8, "HSE06": -49.2}]}, {"quantity": "the tetragonal (P4₂/nmc) phase's energy over the polar phase's, in meV per formula unit", "methods_and_checks": ["DFT, from structures that the learned potential PET-MAD proposed. Each semilocal functional has its own relaxations, and any other method is a single point on those of r²SCAN+rVV10. The nearest checks against measurements follow, for r²SCAN+rVV10. The tetragonal phase's energy over the monoclinic's at 0 K, against the heats of that change in hot HfO2 and ZrO2: 28% too high on 2 values (mark 30%); the change is 98% off. This missed our marks. Whether the dopants with which one lab found a high remanent polarisation (Y, La, Sr, Ba, Nd, Sm and Er) favour polar over monoclinic HfO2, at 6.25%, more than those with a low one (Al, Ga, In, Mg, Co and Ni): 42 of 42 pairs go the right way. This met our marks. The order within either group wasn't tested. Which way HfO2's phases move with more Y, Sr, Ba, Mg or Ce, against experiment: 5 of 6 go the right way. This met our marks. The wrong one is Mg's."], "members": [{"member": "n = 0 (Hf16Zr16O62)", "r²SCAN+rVV10": 43.5, "r²SCAN": 46.0, "PBEsol": 42.9, "LDA": 30.7, "HSE06": 44.2}, {"member": "n = 1 (Zr16Hf15SiO62)", "note": "Its own record lists a doubt. Of the Hf and Zr that could have eight bonds in the tetragonal cell, fewer keep them in r²SCAN (52%) than in r²SCAN+rVV10 (100%). So that cell has distorted there, and part of the difference between the functionals is one of structure.", "r²SCAN+rVV10": 18.3, "PBEsol": 24.8, "LDA": 11.3, "HSE06": 20.6}, {"member": "n = 2 (Hf15Zr15Si2O62)", "note": "Its own record lists a doubt. The cell that is listed as the polar phase is strongly distorted, and lies 25% of the way to the tetragonal phase. The cell that is listed as tetragonal is so only on average. It has distorted with the cell's own period, and only 58% of the Hf and Zr that could have eight bonds keep them. An undistorted tetragonal phase would lie higher.", "r²SCAN": -5.9, "PBEsol": -2.1, "LDA": -9.9, "HSE06": -5.4}]}, {"quantity": "the polar phase's gap, in eV", "methods_and_checks": ["DFT, from structures that the learned potential PET-MAD proposed. Each semilocal functional has its own relaxations, and any other method is a single point on those of r²SCAN+rVV10. The gap counts a defect's level. The nearest checks against measurements follow. The HSE06 gap, against a film of Hf0.5Zr0.5O2: 6% too high on 1 value (mark 10%). This met our marks."], "members": [{"member": "n = 0 (Hf16Zr16O62)", "r²SCAN+rVV10": 1.73, "r²SCAN": 1.72, "PBEsol": 1.41, "LDA": 1.38, "HSE06": 2.36}, {"member": "n = 1 (Zr16Hf15SiO62)", "r²SCAN+rVV10": 1.6, "r²SCAN": 1.56, "PBEsol": 1.33, "LDA": 1.33, "HSE06": 2.15}, {"member": "n = 2 (Hf15Zr15Si2O62)", "note": "Its own record lists a doubt. The cell that is listed as the polar phase is strongly distorted, and lies 25% of the way to the tetragonal phase.", "r²SCAN+rVV10": 1.58, "r²SCAN": 1.59, "PBEsol": 1.29, "LDA": 1.22, "HSE06": 2.2}], "agreement": {"margin": 0.03, "all methods": {"on_each_member's_sign": {"agree": 3, "disagree": 0}, "on_each_pair's_order": {"agree": 2, "disagree": 1}}, "r²SCAN against r²SCAN+rVV10": {"on_each_member's_sign": {"agree": 3, "disagree": 0}, "on_each_pair's_order": {"agree": 2, "disagree": 0, "too_close_to_tell": 1}, "mean_difference": -0.0133, "mean_absolute_difference_as_percent_of_the_mean_size": 1.2, "mean_absolute_difference_in_changes_between_members_as_percent_of_their_mean_size": 33.3}, "PBEsol against r²SCAN+rVV10": {"on_each_member's_sign": {"agree": 3, "disagree": 0}, "on_each_pair's_order": {"agree": 2, "disagree": 0, "too_close_to_tell": 1}, "mean_difference": -0.293, "mean_absolute_difference_as_percent_of_the_mean_size": 17.9, "mean_absolute_difference_in_changes_between_members_as_percent_of_their_mean_size": 33.3}, "LDA against r²SCAN+rVV10": {"on_each_member's_sign": {"agree": 3, "disagree": 0}, "on_each_pair's_order": {"agree": 2, "disagree": 0, "too_close_to_tell": 1}, "mean_difference": -0.327, "mean_absolute_difference_as_percent_of_the_mean_size": 20.0, "mean_absolute_difference_in_changes_between_members_as_percent_of_their_mean_size": 60.0}, "HSE06 against r²SCAN+rVV10": {"on_each_member's_sign": {"agree": 3, "disagree": 0}, "on_each_pair's_order": {"agree": 2, "disagree": 0, "too_close_to_tell": 1}, "mean_difference": 0.6, "mean_absolute_difference_as_percent_of_the_mean_size": 36.7, "mean_absolute_difference_in_changes_between_members_as_percent_of_their_mean_size": 53.3}}}, {"quantity": "the barrier to uniform reversal by the tetragonal structure, in meV per formula unit", "methods_and_checks": ["DFT, from structures that the learned potential PET-MAD proposed. Each semilocal functional has its own relaxations, and any other method is a single point on those of r²SCAN+rVV10. A barrier is its top over the starting state, so it leaves out the larger climb from any lower structure on the way. Barriers have no measured values. The nearest checks against measurements follow, for r²SCAN+rVV10. The steepest slope of a uniform reversal's energy against its polarisation, on the route where it's least, against the coercive fields along c of (111) HfO2 films with Ce, Y or Zr: 7.7 times as large on 5 values (mark 50%). This missed our marks. Films switch by nuclei and moving walls."], "members": [{"member": "n = 0 (Hf16Zr16O62)", "r²SCAN+rVV10": 64.3, "r²SCAN": 63.2, "PBEsol": 62.7, "LDA": 60.9, "HSE06": 60.2}, {"member": "n = 1 (Zr16Hf15SiO62)", "r²SCAN": 36.1, "PBEsol": 39.4, "LDA": 39.8, "HSE06": 32.8}, {"member": "n = 2 (Hf15Zr15Si2O62)", "note": "Its own record lists a doubt. The cell that is listed as the polar phase is strongly distorted, and lies 25% of the way to the tetragonal phase.", "r²SCAN": 54.1, "PBEsol": 53.2, "LDA": 56.8, "HSE06": 54.5}]}, {"quantity": "the barrier to uniform reversal across the cation planes, in meV per formula unit", "methods_and_checks": ["DFT, from structures that the learned potential PET-MAD proposed. Each semilocal functional has its own relaxations, and any other method is a single point on those of r²SCAN+rVV10. A barrier is its top over the starting state, so it leaves out the larger climb from any lower structure on the way. Barriers have no measured values. The nearest checks against measurements follow, for r²SCAN+rVV10. The steepest slope of a uniform reversal's energy against its polarisation, on the route where it's least, against the coercive fields along c of (111) HfO2 films with Ce, Y or Zr: 7.7 times as large on 5 values (mark 50%). This missed our marks. Films switch by nuclei and moving walls."], "members": [{"member": "n = 0 (Hf16Zr16O62)", "r²SCAN+rVV10": 127.4, "r²SCAN": 143.7, "PBEsol": 129.4, "LDA": 119.3, "HSE06": 163.6}, {"member": "n = 1 (Zr16Hf15SiO62)", "r²SCAN+rVV10": 140.3, "r²SCAN": 150.4, "PBEsol": 140.7, "LDA": 138.7, "HSE06": 165.5}, {"member": "n = 2 (Hf15Zr15Si2O62)", "note": "Its own record lists a doubt. The cell that is listed as the polar phase is strongly distorted, and lies 25% of the way to the tetragonal phase.", "r²SCAN": 199.3, "PBEsol": 184.2, "LDA": 181.3, "HSE06": 213.7}]}, {"quantity": "the polarisation that reverses by the tetragonal structure, in μC/cm²", "methods_and_checks": ["DFT, from structures that the learned potential PET-MAD proposed. Each semilocal functional has its own relaxations, and any other method is a single point on those of r²SCAN+rVV10. The nearest checks against measurements follow, for r²SCAN+rVV10. The polarisation by the tetragonal route, against spontaneous ones inferred from Y-doped HfO2 films: 12% off on 3 values (mark 20%). This met our marks. That polarisation, against √3 times the remanent one of (111) HfO2 films with Ce, Y or Zr: 2.1 times as large on 5 values (mark 20%); the changes are 46% off; 2 of 2 go the right way. This missed our marks. A remanent value counts only the part of a film that is polar and switches."], "members": [{"member": "n = 0 (Hf16Zr16O62)", "r²SCAN+rVV10": 55.9, "r²SCAN": 53.8, "PBEsol": 56.5, "LDA": 59.1}, {"member": "n = 1 (Zr16Hf15SiO62)", "r²SCAN+rVV10": 51.5, "r²SCAN": 48.9, "PBEsol": 52.5, "LDA": 55.1}, {"member": "n = 2 (Hf15Zr15Si2O62)", "note": "Its own record lists a doubt. The cell that is listed as the polar phase is strongly distorted, and lies 25% of the way to the tetragonal phase.", "r²SCAN": 37.2, "PBEsol": 40.6, "LDA": 43.1}]}, {"quantity": "the polarisation that reverses across the cation planes, in μC/cm²", "methods_and_checks": ["DFT, from structures that the learned potential PET-MAD proposed. Each semilocal functional has its own relaxations, and any other method is a single point on those of r²SCAN+rVV10. The nearest checks against measurements follow, for r²SCAN+rVV10. The polarisation by the tetragonal route, against spontaneous ones inferred from Y-doped HfO2 films: 12% off on 3 values (mark 20%). This met our marks. That polarisation, against √3 times the remanent one of (111) HfO2 films with Ce, Y or Zr: 2.1 times as large on 5 values (mark 20%); the changes are 46% off; 2 of 2 go the right way. This missed our marks. A remanent value counts only the part of a film that is polar and switches."], "members": [{"member": "n = 0 (Hf16Zr16O62)", "r²SCAN+rVV10": 65.5, "r²SCAN": 67.0, "PBEsol": 65.1, "LDA": 64.6}, {"member": "n = 1 (Zr16Hf15SiO62)", "r²SCAN+rVV10": 68.6, "r²SCAN": 70.0, "PBEsol": 68.4, "LDA": 68.3}, {"member": "n = 2 (Hf15Zr15Si2O62)", "note": "Its own record lists a doubt. The cell that is listed as the polar phase is strongly distorted, and lies 25% of the way to the tetragonal phase.", "r²SCAN": 80.1, "PBEsol": 77.2, "LDA": 77.0}]}]}